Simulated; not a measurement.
{"formula": "Co3C", "space_group": "Pnma", "property": "surface energy and work function", "of": {"face": "(1 0 0)", "termination": "Co, with C at 0.77 Å beneath it as cut"}, "method": {"name": "r²SCAN on a slab", "program": "dft", "known_error": "In our r²SCAN tests on four faces of Fe and Ni, work functions were 0.25 to 1.0 eV too low, and Fe's mean surface energy matched measurement; other magnets' are untested."}, "notes": ["The slab was started in the crystal's magnetic order, and no other was tried at the face.", "The surface stress is rough: in our test on one face of a metal, it went from 0.8 to 1.9 N/m with the mesh and the thickness.", "The moments are sizes, for each element's outermost atoms, however deep those lie. Each is within a sphere whose radius is about 0.4 of its atom's shortest bond, so a change in that bond at the face changes the value by that alone.", "The cut isn't flat, but goes round some atoms.", "The cut breaks 67.9 Co–Co (2.49 to 2.64 Å) and 20.4 Co–C (1.93 to 1.97 Å) bonds per nm², for the two new faces together.", "The slab is bare and stoichiometric. A learned potential (PET-OMat) chose its cut and starting positions, from which r²SCAN relaxed it. A reconstruction may have been missed, and no other thickness was tried.", "The remaining notes are on the crystal's structure and ground state.", "r²SCAN puts the magnetic metals Cr, Fe and Co too low in energy beside many of their compounds, so one that has been made can seem unstable, most of all where that element is among its competing phases.", "r²SCAN can give a metal moments that are too large, or that the real one lacks, and can choose the wrong order."], "caution": "The crystal's structure or ground state is in some doubt; see the notes after the results.", "structure": {"cell": {"a": 4.898, "b": 6.645, "c": 4.432}, "sites": [["Co", "4c", 0.0361, 0.25, 0.1594], ["Co", "8d", 0.1822, 0.0695, 0.6657], ["C", "4c", 0.3795, 0.25, 0.9444]], "relaxed_in": "r²SCAN", "starting_structure": "a calculated one from the Materials Project", "slab": {"atoms": 48, "thickness_A": 14.7, "surface_cell": {"a": 4.43, "b": 6.64, "gamma": 90.0}}}, "values": {"surface_energy_J_per_m2": 2.61, "work_function_eV": 4.16, "tensile_surface_stress_averaged_over_directions_N_per_m": 3.4, "outer_atoms_move_out_from_slab_middle_A": {"Co": -0.21}, "moment_within_spheres_of_topmost_atoms_μB": {"Co": 1.71}, "their_moment_within_spheres_in_the_crystal_μB": {"Co": 1.32}}, "ground_state": {"method": "r²SCAN", "program": "dft", "energy_above_hull_meV_per_atom": 234, "magnetic_order": "ferromagnetic"}, "notes_on_the_results": {"notes": ["Another cut of this face gives 2.63 J/m².", "The remaining notes are on the crystal's structure and ground state.", "Learned potentials relaxed some other structures of this formula and put them higher, and DFT didn't calculate them, so one may still be lower."]}, "run_times": {"this_property": ["The learned potential PET-OMat, first guess at the structure, which DFT may not use (16 atoms): 11 s on 4 vCPUs (Intel Xeon).", "The learned potential PET-OMat, screening and relaxations of candidate slabs, 3 runs (at most 96 atoms): from 62 s (1 face) to 5.6 min (13 faces) on 16 vCPUs (AMD EPYC), summing to 8.6 min.", "r²SCAN relaxation in a fixed cell (96 atoms, 24 k-points, spin-polarised, cell with vacuum, 6 steps): 4.0 min on 16 vCPUs (Intel Xeon 6975P-C).", "r²SCAN single point (96 atoms, 48 k-points, spin-polarised, cell with vacuum): 13 s on one H100 GPU.", "r²SCAN single point, 2 runs (16 atoms, spin-polarised): 4.4 min (1,560 k-points) and 13 min (1,584 k-points) on 4 vCPUs.", "r²SCAN relaxation in a fixed cell, 3 runs (spin-polarised, cell with vacuum): from 40 s (32 atoms, 72 k-points, 5 steps) to 2.5 min (48 atoms, 54 k-points, 6 steps) on 16 vCPUs (AMD EPYC), summing to 5.1 min.", "r²SCAN single point, 4 runs (spin-polarised): from 44 s (16 atoms, 1,638 k-points) to 2.9 min (48 atoms, 117 k-points, cell with vacuum) on 16 vCPUs (AMD EPYC), summing to 7.7 min.", "Together these used 7.9 vCPU-hours and 13 s of an H100.", "These runs were for 4 cuts of its faces together."]}}